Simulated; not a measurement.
{"property": "core-level binding energies and their shifts (XPS)", "surface": "bare Cu(111)", "species": "SiH2I2 (diiodosilane), adsorbed whole. 2 of its I are each bonded to 3 Cu of the surface; its Si is bonded to 2 Cu of the surface.", "structure_from": "r²SCAN+rVV10 in our DFT code relaxed it, after a search with a learned potential. It's the lowest structure found in which the adsorbate stays whole, but the search also met a lower product of a reaction. In that functional it lies at -2.56 eV from the clean slab and the free adsorbate.", "series": ["Core levels after adsorption of the disubstituted silanes, SiH2X2, on bare Cu(111), changing the group X", "Core levels after adsorption of SiH2I2 on the close-packed faces of bare metals, changing the metal", "Core levels after adsorption of SiH2I2 on the metals, nitrides and oxides that meet in selective deposition, changing the surface"], "slab": "The slab was cut from the bulk crystal, with 4 atomic layers. The lowest 2 are held at the bulk's places. Here its cell has 64 Cu, Si, 2 H and 2 I in all, on 0.88 nm², which makes 1.14 of the added species per nm².", "definition": "A binding energy is the energy that takes one electron out of that atom's core shell, with the other electrons relaxed and the nuclei held, as in the main line of an X-ray photoelectron spectrum (XPS). It counts from the Fermi level. For a shift from a gas, the clean face's work function is added. A shift is this line less the other, so that a positive one is a higher binding energy. Its initial-state part is the change in the depth of the shell's Kohn–Sham level without a hole, and its final-state part is the rest, which is negative where the hole is better screened. Satellites, multiplets and vibrations are left out.", "method": "Plane-wave PAW DFT in VASP 6.6.1, in r²SCAN, RPBE and PBEsol, all on that one structure, with a cutoff of 450 eV, real-space projectors, Gaussian smearing of 0.15 eV, a shifted 4×4 mesh, and the Coulomb kernel cut off across the vacuum. The PAW files are Cu, Si_GW, H and I. Each energy is the difference of two self-consistent total energies, with and without the hole (ΔSCF). The hole is spherical and has no spin, and the rest of the core is frozen. The runs have no spin. The electron goes to the Fermi level. Our own classical correction, for a charge and its mirror image with the calculated dipole, takes out the repulsion of the hole's periodic images. Charges are Bader's, from critic2, and count the hole's own. They're only a rough guide to a shift, since a hole makes its atom's basin swell, and the border between two atoms of one element moves easily. So a species' gain of Bader electrons overstates what the hole draws from the slab, most of all where its atom is bonded to the surface. A bond here is a distance within about 0.4 Å of the sum of two covalent radii.", "scale": "The calculation gives only differences, so each functional is made to match one measured line of each element, which no shift depends on: Si 2p3/2 at 107.1 eV in SiH4 gas (our estimate from the 107.3 eV that Ozaki et al., 2016 give for Si 2p, which we take for the doublet's centre); I 3d5/2 at 627.56 eV in HI gas (as given by Beach, 1985); Cu 2p3/2 at 932.7 eV from the Fermi level in copper (as given by the X-Ray Data Booklet).", "known_errors": "Our lab check was on faces of metals, clean and with atoms or small molecules. r²SCAN missed 19 measured shifts of the substrate's own top atoms by 0.07 eV on average, or 20% of their mean size (RPBE by 0.06 eV and PBEsol by 0.06 eV), and by 0.1 at most, and had the right sign in 15 of the 15 of 0.2 eV or more. It missed 34 binding energies by 0.20 eV on average, or 0.05% (RPBE by 0.26 eV and PBEsol by 0.27 eV), and by 0.7 at most. In a change of those from one species or surface to another it missed by 0.29 eV, or 23% of the changes' mean size. That met our own marks. It had no case like this one, with such a species on this sort of substrate, so these values' errors may be larger. On the molecules by which we chose the PAW files, r²SCAN's shifts differed on average from those of all-electron PySCF, whose whole core relaxes, by 0.18 eV for Si (7%; 6 molecules; 0.11 eV in the final-state part alone), 0.05 eV for I (1%; 3 molecules; 0.32 eV in the final-state part alone) and 0.09 eV for Cu (16%; 3 molecules; 0.10 eV in the final-state part alone). In tests on Al, Cu or Ru, a line moved by 0.02 eV on average and 0.07 at most with the holes twice as far apart, at the same coverage (6 holes, in PBEsol); by 0.01 eV on average and 0.02 at most with a finer k-mesh (6 holes, in PBEsol); by 0.04 eV on average and 0.14 at most with a cutoff of 600 eV and exact projectors (6 holes, in r²SCAN). At the top of a tall species the holes' distance moved one by 0.11 eV. No thicker slab of a metal was tested. No shift of a surface species from a free molecule was checked against measurements, and such a one also has the error of the face's vacuum level. The lines are for this coverage, and include the field of the species in the other cells. In three PBEsol tests outside metals, a quarter of the coverage moved a line by 0.14 to 0.37 eV, or 14 to 27% of the species' change to the vacuum level. A line also depends on its structure: bonds 0.02 Å shorter moved one molecule's Hf 4f by 0.22 eV.", "doubts_on_the_structure": ["It counts as whole, but has 2 I–Si bonds stretched by over 18%, and so has gone part of the way to a reaction."], "substrate": {"about": "Its own lines are of a hole in a supercell of 64 atoms of the bulk crystal, at the slab's calculated lattice. The scales' crystals have lattices of their own, so even a pure metal's line can differ a little from the one that sets its scale.", "binding_energy_eV": {"Cu 2p3/2": {"r²SCAN": 932.8, "RPBE": 932.81, "PBEsol": 932.81}}, "clean_face's_work_function_eV": {"r²SCAN": 4.85, "RPBE": 4.61, "PBEsol": 4.92}, "work_function_with_the_species_in_r²SCAN_eV": 4.48}, "lines": [{"line": "Si 2p3/2", "atom": "Si1", "which_is": "Si in SiH2I2, bonded to 2 H, and to 2 Cu of the surface", "atoms_like_it_with_itself": 1, "bond_lengths_ang": {"H": [1.49, 1.49], "surface Cu": [2.37, 2.38]}, "height_over_the_clean_face's_outermost_heavy_atom_ang": 2.1, "binding_energy_eV": {"r²SCAN": 100.17, "RPBE": 100.19, "PBEsol": 100.21}, "shifts": [{"from": "free SiH2I2's Si bonded to 2 H and 2 I", "eV": {"r²SCAN": -3.01, "RPBE": -3.05, "PBEsol": -2.83}, "initial-state_part_in_r²SCAN_eV": -0.34, "final-state_part_in_r²SCAN_eV": -2.67}], "in_r²SCAN": {"bader_charge_without_and_with_the_hole_e": [1.53, 0.71], "species'_gain_of_bader_electrons_with_the_hole": 1.07, "correction_for_the_hole's_images_already_included_eV": -0.01}}, {"line": "I 3d5/2", "atom": "I2", "which_is": "I in SiH2I2, bonded to 3 Cu of the surface", "atoms_like_it_with_itself": 2, "bond_lengths_ang": {"surface Cu": [2.64, 2.72, 2.94]}, "height_over_the_clean_face's_outermost_heavy_atom_ang": 2.3, "binding_energy_eV": {"r²SCAN": 619.66, "RPBE": 619.73, "PBEsol": 619.7}, "shifts": [{"from": "free SiH2I2's I bonded to Si", "eV": {"r²SCAN": -2.12, "RPBE": -2.26, "PBEsol": -2.02}, "initial-state_part_in_r²SCAN_eV": 0.89, "final-state_part_in_r²SCAN_eV": -3.01}], "in_r²SCAN": {"bader_charge_without_and_with_the_hole_e": [-0.31, 0.04], "species'_gain_of_bader_electrons_with_the_hole": 0.7, "correction_for_the_hole's_images_already_included_eV": -0.01}}, {"line": "Cu 2p3/2", "atom": "Cu3", "which_is": "surface Cu bonded to 9 Cu, and to Si and I of the species", "atoms_like_it_with_itself": 2, "bond_lengths_ang": {"Cu": "2.45 to 2.58", "species Si": [2.37], "species I": [2.94]}, "height_over_the_clean_face's_outermost_heavy_atom_ang": 0.1, "binding_energy_eV": {"r²SCAN": 933.11, "RPBE": 933.1, "PBEsol": 933.1}, "shifts": [{"from": "the substrate's own line", "eV": {"r²SCAN": 0.3, "RPBE": 0.29, "PBEsol": 0.29}, "initial-state_part_in_r²SCAN_eV": 0.29, "final-state_part_in_r²SCAN_eV": 0.01}], "in_r²SCAN": {"bader_charge_without_and_with_the_hole_e": [-0.01, 0.51], "correction_for_the_hole's_images_already_included_eV": 0.0}}, {"line": "Cu 2p3/2", "atom": "Cu4", "which_is": "surface Cu bonded to 9 Cu, and to I of the species", "atoms_like_it_with_itself": 4, "bond_lengths_ang": {"Cu": "2.49 to 2.58", "species I": [2.73]}, "height_over_the_clean_face's_outermost_heavy_atom_ang": 0.0, "binding_energy_eV": {"r²SCAN": 932.72, "RPBE": 932.72, "PBEsol": 932.72}, "shifts": [{"from": "the substrate's own line", "eV": {"r²SCAN": -0.08, "RPBE": -0.09, "PBEsol": -0.09}, "initial-state_part_in_r²SCAN_eV": -0.21, "final-state_part_in_r²SCAN_eV": 0.13}], "in_r²SCAN": {"bader_charge_without_and_with_the_hole_e": [0.04, 0.55], "correction_for_the_hole's_images_already_included_eV": 0.0}}], "agreement_of_the_functionals": {"shifts_whose_sign_they_agree_on": 3, "shifts_whose_sign_they_disagree_on": 0, "other_shifts_within_0.1_eV_of_zero_in_one_or_more": 1, "their_mean_span": "0.12 eV, or 9% of the shifts' mean size"}, "clean_face's_top_atoms'_binding_energies_in_r²SCAN_eV": ["Cu bonded to 9 Cu, 0.0 Å deep: 932.48", "Cu bonded to 12 Cu, 2.0 Å deep: 932.77"], "structure": {"about": "In Å, with z along the outward normal. The atoms with lines are numbered, and the rest of the species and the slab's nearest atoms follow.", "cell_ang": [[10.07, 0.0, 0.0], [-5.035, 8.721, 0.0], [0.0, 0.0, 20.0]], "atoms": ["Si1 0.00 0.00 0.00", "I2 2.85 -0.79 0.25", "Cu3 1.21 0.03 -2.04", "Cu4 -2.54 2.24 -2.06", "H 0.28 1.16 0.89", "H -0.26 -1.17 0.88", "I -2.82 0.81 0.25", "Cu -1.24 0.01 -2.04", "Cu -1.26 4.38 -2.11", "Cu -3.77 2.92 -4.13", "Cu -3.80 4.39 -2.11", "Cu 0.01 2.23 -2.11", "Cu -1.27 2.91 -4.12", "Cu 0.00 0.74 -4.13", "Cu -5.07 2.23 -2.13", "Cu 2.50 0.74 -4.11", "Cu -2.50 0.74 -4.11", "Cu 1.26 -1.43 -4.11", "Cu -0.03 -2.18 -2.10", "Cu 3.77 0.05 -2.08", "Cu 2.51 2.24 -2.12", "Cu -3.79 0.00 -2.08", "Cu 2.51 -2.19 -2.06", "Cu 0.00 6.54 -2.13", "Cu -2.52 5.12 -4.12", "Cu -1.26 -1.42 -4.13", "Cu -5.04 0.74 -4.11", "Cu 1.25 2.92 -4.14"]}, "run_times": ["the ground state of a slab in VASP, in PBEsol and then RPBE and then r²SCAN (69 atoms): 2,287 s on 16 vCPUs (AMD EPYC).", "a core hole of a slab in VASP, in PBEsol and then RPBE and then r²SCAN, 4 runs (69 atoms): 1,138 to 2,349 s each on 16 vCPUs (AMD EPYC)."]}